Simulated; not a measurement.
{"material": "a (100) superlattice of anatase TiO₂ and SnO₂, with 2 and 1 planes of cations in turn, stress-free", "wanted": "its permittivity, soft modes and gap, as a capacitor's dielectric", "series": ["a (100) superlattice of anatase TiO₂ and SnO₂, stress-free: the number of planes of each changes", "a (hkl) superlattice of anatase TiO₂ and SnO₂, with 2 and 1 planes of cations in turn, stress-free: the layers' plane changes", "a (100) superlattice of anatase TiO₂ and another oxide, with 2 and 1 planes of cations in turn, stress-free: that oxide changes"], "method": "Plane-wave PAW DFT in VASP 6.6.1 (a patched build, r10), at 0 K and without spin, in a neutral periodic cell, Ti₈Sn₄O₂₄. It has a cutoff of 600 eV, mostly the GW potentials, a correction for Pulay stress, and 8 k-points, moved a quarter of a step off Γ. The learned potential PET-MAD searched for distortions from 34 shaken starts, and PBEsol relaxed its lowest minimum. Each functional relaxed the atoms and the lattice itself, and went on downhill wherever a vibration at Γ was unstable, alone or with a strain, whose stiffness was taken from the learned potential. So only distortions with this cell's period were tried. Force constants are by central differences: along all 105 directions in PBEsol, and along the soft and polar ones (19 in r²SCAN+rVV10 and 19 in the LDA) in the others, with PBEsol's between the rest. Optical permittivities and Born charges are by perturbation theory, which VASP doesn't have for meta-GGAs. So each permittivity that is labelled r²SCAN+rVV10 has that functional's structure and forces, but PBEsol's optical part and Born charges on that structure. For fields of 1 MV/cm, the atoms are relaxed at fixed strain under the field's forces on their zero-field Born charges, with the symmetry that the field leaves. Gaps are on a finer mesh through Γ. A hybrid's is for the r²SCAN+rVV10 structure, as PBEsol's gap there plus the hybrid's change from it on a coarse mesh. The dielectric-dependent hybrid is PBE0 with its share of exact exchange set to 1 over PBEsol's mean optical permittivity there.", "definitions": "Permittivities are relative and at fixed strain, for one domain with classical ions at 0 K, and have no part from moving walls, hopping defects or carriers. a, b and c are the conventional axes of the ideal anatase structure, as this cell deforms them. Where it shears them, values along a, b and c are along the three perpendicular directions that lie nearest to them. A mean is a third of the trace. A numerical range is for every force constant being 0.1 eV/Å² stiffer or softer, and a permittivity is given as over a value where a direction that carries a dipole is too flat to resolve. The permittivity between two fields is the change in electric displacement over the change in field, each applied to the relaxed cell. An axis's soft mode is the lowest transverse vibration that gives at least a tenth of the ions' permittivity along it, or else the one that gives most. Where several give about a tenth, a slight change in the forces can change which that is. A negative frequency is an imaginary one. A polar distortion is one that allows a polarisation which the ions on their ideal sites wouldn't, and may be only a dopant's off-centring. Shifts are from the nearest ideal sites, less the anions' mean shift. Their polarisation has no part from the electrons, and includes that of the atoms that move around a dopant or vacancy, which isn't ferroelectricity. Space groups hold within 0.012 Å, and coordinations are Hoppe's effective ones. A cell's framework is the bonds of the cations on Ti's sites, up to 1.3 times each one's mean length. The cell counts as its phase while it keeps most of the ideal framework's bonds, gains few others, and keeps roughly its shape, so it may be tilted, distorted, or rebuilt around a dopant.", "known_errors": ["Against measurements, where the first method is judged by marks that were set beforehand. In these checks alone, a cell with any polar distortion counts as having a 1/ε of 0, since none of the measured crystals is ferroelectric.", "1/ε of rutile, anatase, SnO₂ and GeO₂ at room temperature, in r²SCAN+rVV10, PBEsol and the LDA: 7 values are off by a mean 27%, 31% and 21%, or with signs −23%, −31% and −19% (mark 20%). That misses.", "1/ε of rutile, titanates and BaZrO₃ under 50 K, in r²SCAN+rVV10, PBEsol and the LDA: 6 values are off by a mean 32%, 49% and 31%, or with signs −27%, −49% and −2.7% (mark 20%). That misses.", "1/ε between undoped oxides or their axes, in r²SCAN+rVV10, PBEsol and the LDA: 20 changes are off by 23%, 24% and 26% of their mean size (mark 50%); the sign is right in 20, 20 and 20 of 20 (mark 80%). That passes. Scored again afterwards, with each polar cell's own permittivity: 20 changes are off by 24%, 26% and 26% of their mean size; the sign is right in 20, 19 and 20 of 20.", "SrTiO₃'s permittivity between ±1 MV/cm at room temperature, from a fit that is probably extrapolated, and which of two directions in rutile a field lowers more, in r²SCAN+rVV10, PBEsol and the LDA: 1 value is off by 39%, 54% and 17%, or with signs 39%, 54% and 17% (mark 30%); the sign is right in 1, 1 and 1 of 1 (mark 100%). That misses.", "Undoped oxides' soft modes at room temperature, in r²SCAN+rVV10, PBEsol and the LDA: 11 values are off by a mean 17%, 27% and 15%, or with signs −14%, −27% and −9% (mark 15%). That misses.", "Undoped oxides' lattice constants at room temperature, in r²SCAN+rVV10, PBEsol and the LDA: 12 values are off by a mean 0.2%, 0.3% and 1.2%, or with signs −0.2%, −0.3% and −1.2% (mark 0.5%). That passes.", "Undoped oxides' optical permittivity, which for the first method is PBEsol's on its structure, in r²SCAN+rVV10, PBEsol and the LDA: 7 values are off by a mean 15%, 16% and 15%, or with signs 15%, 16% and 15% (mark 10%). That misses.", "Undoped oxides' gaps, mostly optical ones, in HSE06, the dielectric-dependent hybrid, r²SCAN+rVV10, PBEsol and the LDA: 18 values are off by a mean 8%, 6%, 29%, 42% and 40%, or with signs −2.6%, 3.0%, −29%, −42% and −40% (mark 10%); 11 changes are off by 38%, 20%, 38%, 48% and 43% of their mean size (mark 50%); the sign is right in 10, 11, 10, 9 and 10 of 11 (mark 80%). That passes.", "No superlattice has a check against measurements.", "A ferroelectric cell's permittivity is that of one frozen domain. So a dopant or strain that makes it more polar can lower it here, and yet raise it at room temperature, by bringing the Curie point nearer. No such permittivity has a check against measurements.", "A finer k-mesh moved a soft mode's force constant by up to 0.1 eV/Å² in rutile, anatase and SrTiO₃, which is about 3% of a permittivity of 100, and 30% of one of 1,000. Equivalent axes can differ by as much. Four cases were repeated whole on finer meshes, which moved their gaps by under 1%.", "In the first 63 repeats in Quantum ESPRESSO, with other potentials, PBEsol's 1/ε differed by a median 3%. Soft crystals differed more: KTaO₃'s permittivity was about 330 here and 2,500 there, and BaO's 109 and 75.", "The learned potential slightly favours polar forms. Of the first 135 cells that were searched again from another seed, two ended lower, by 1 and 4 meV per formula unit. "], "static_permittivity_normal_to_the_layers": {"r²SCAN+rVV10": 37.6, "PBEsol": 40.6, "LDA": 33.7}, "static_permittivity_along_a_b_c": {"r²SCAN+rVV10": [37.6, 56.7, 20.2], "PBEsol": [40.6, 66.6, 20.8], "LDA": [33.7, 48.6, 19.6]}, "mean_static_permittivity": {"r²SCAN+rVV10": 38.2, "PBEsol": 42.7, "LDA": 34.0}, "optical_permittivity_along_a_b_c": {"PBEsol on the r²SCAN+rVV10 structure": [5.73, 5.55, 5.51], "PBEsol": [5.73, 5.52, 5.52], "LDA": [5.71, 5.53, 5.5]}, "normal to the layers": {"static_permittivity's_numerical_range": {"r²SCAN+rVV10": [36.9, 38.4], "PBEsol": [39.7, 41.6], "LDA": [33.2, 34.3]}, "permittivity_between_fields_of_±1_MV_per_cm": {"r²SCAN+rVV10": 37.5, "PBEsol": 40.5, "LDA": 33.6}, "polarisation_gained_in_each_field_uC_per_cm2": {"r²SCAN+rVV10": [3.23, 3.23], "PBEsol": [3.5, 3.5], "LDA": [2.89, 2.89]}, "energy_stored_in_each_field_J_per_cm3": {"r²SCAN+rVV10": [1.61, 1.61], "PBEsol": [1.75, 1.75], "LDA": [1.44, 1.44]}}, "soft_mode_along_a_b_c_per_cm": {"r²SCAN+rVV10": [160, 82, 313], "PBEsol": [153, 79, 304], "LDA": [160, 80, 318]}, "its_share_of_the_ions'_permittivity": {"r²SCAN+rVV10": [0.2, 0.16, 0.51], "PBEsol": [0.2, 0.18, 0.51], "LDA": [0.11, 0.11, 0.45]}, "the_cell's_lowest_and_highest_optical_vibration_per_cm": {"PBEsol": [79, 827]}, "gap_eV": {"r²SCAN+rVV10": 2.93, "PBEsol": 2.53, "LDA": 2.54, "HSE06": 4.11, "dielectric-dependent hybrid": 4.18}, "dielectric-dependent_hybrid's_share_of_exact_exchange": 0.179, "space_group": {"r²SCAN+rVV10": "Imma", "PBEsol": "Imma", "LDA": "Imma"}, "a_b_c_A": {"r²SCAN+rVV10": [3.813, 3.873, 9.828], "PBEsol": [3.81, 3.876, 9.884], "LDA": [3.781, 3.842, 9.807]}, "angles_deg": {"r²SCAN+rVV10": [90.0, 90.0, 90.0], "PBEsol": [90.0, 90.0, 90.0], "LDA": [90.0, 90.0, 90.0]}, "volume_per_formula_unit_A3": {"r²SCAN+rVV10": 36.29, "PBEsol": 36.49, "LDA": 35.61}, "mean_polar_shift_of_Ti_along_a_b_c_A": {"r²SCAN+rVV10": [0.0, 0.0, 0.0], "PBEsol": [0.0, 0.0, 0.0], "LDA": [0.0, 0.0, 0.0]}, "what_explains_them_in_r²SCAN+rVV10": {"by_element": {"Ti": {"mean_bond_A": 1.962, "shortest_bond_A": 1.889, "coordination": 5.9, "largest_shift_A": 0.07, "mean_PBEsol_born_charge_along_a_b_c_e": [5.85, 6.08, 5.53]}, "Sn": {"mean_bond_A": 2.023, "shortest_bond_A": 1.993, "coordination": 5.9, "largest_shift_A": 0.05, "mean_PBEsol_born_charge_along_a_b_c_e": [4.91, 4.15, 4.33]}, "O": {"largest_shift_A": 0.08, "mean_PBEsol_born_charge_along_a_b_c_e": [-2.77, -2.72, -2.56]}}, "framework's_bonds": {"ideal": 72, "lost": 0, "new": 0}, "valence_edge": {"over_the_mean_potential_at_the_oxygen_cores_eV": 122.14, "elements'_shares": {"O": 0.96}}, "conduction_edge": {"over_the_mean_potential_at_the_oxygen_cores_eV": 125.07, "elements'_shares": {"Ti": 0.94, "O": 0.05}}}, "changes": {"from": "anatase TiO₂, stress-free", "1000 over the mean static permittivity": {"r²SCAN+rVV10": 5.2, "PBEsol": 4.1, "LDA": 7.0, "methods_agree_on_the_sign": "yes"}, "the gap, in eV": {"r²SCAN+rVV10": 0.38, "PBEsol": 0.39, "LDA": 0.43, "HSE06": 0.42, "dielectric-dependent hybrid": 0.68, "methods_agree_on_the_sign": "yes"}}, "r²SCAN+rVV10_structure": {"cell_A": [[0.0, 7.747, 0.0], [5.72, -1.937, 4.914], [5.72, -1.937, -4.914]], "fractional_positions": {"Ti": "0.0013 0.0090 0.9962; 0.5013 0.0090 0.9962; 0.2513 0.2462 0.7590; 0.7513 0.2462 0.7590; 0.0820 0.9076 0.4204; 0.3320 0.6704 0.6576; 0.5820 0.9076 0.4204; 0.8320 0.6704 0.6576", "Sn": "0.1667 0.3284 0.3383; 0.4167 0.5883 0.0784; 0.6667 0.3284 0.3383; 0.9167 0.5883 0.0784", "O": "0.0806 0.1135 0.2088; 0.5806 0.1135 0.2088; 0.0009 0.2060 0.7978; 0.0028 0.8032 0.2079; 0.5009 0.2060 0.7978; 0.2528 0.4579 0.5532; 0.2509 0.0478 0.9560; 0.1667 0.1190 0.5477; 0.1667 0.5402 0.1265; 0.4167 0.3765 0.2902; 0.5028 0.8032 0.2079; 0.7528 0.4579 0.5532; 0.7509 0.0478 0.9560; 0.6667 0.1190 0.5477; 0.6667 0.5402 0.1265; 0.9167 0.3765 0.2902; 0.0824 0.7107 0.6189; 0.4167 0.7977 0.8690; 0.3306 0.4588 0.8635; 0.3324 0.8689 0.4607; 0.5824 0.7107 0.6189; 0.9167 0.7977 0.8690; 0.8306 0.4588 0.8635; 0.8324 0.8689 0.4607"}}, "run_times": ["a search with the learned potential PET-MAD, 3 runs (24 to 36 atoms): 56 to 139 s each on 16 vCPUs (AMD EPYC).", "PBEsol relaxation in VASP, 2 runs (36 atoms): 205 to 688 s each on 32 vCPUs (AMD EPYC).", "PBEsol forces on displaced atoms in VASP, 2 runs (36 atoms): 1,169 to 1,512 s each on 32 vCPUs (Intel Xeon).", "r²SCAN+rVV10 relaxation in VASP, 2 runs (36 atoms): 1,068 to 1,280 s each on 32 vCPUs (AMD EPYC, Intel Xeon).", "PBEsol permittivity and Born charges by perturbation theory in VASP, 2 runs (36 atoms): 1,427 to 1,499 s each on 32 vCPUs (AMD EPYC).", "r²SCAN+rVV10 forces on displaced atoms in VASP, 2 runs (36 atoms): 1,686 to 1,778 s each on 32 vCPUs (AMD EPYC, Intel Xeon).", "r²SCAN+rVV10 relaxation under constant forces in VASP (36 atoms): 1,361 s on 32 vCPUs (AMD EPYC).", "r²SCAN+rVV10 levels on a fine mesh in VASP (36 atoms): 996 s on 32 vCPUs (AMD EPYC).", "PBEsol relaxation under constant forces in VASP (36 atoms): 284 s on 32 vCPUs (Intel Xeon).", "PBEsol levels on a fine mesh in VASP, 2 runs (36 atoms): 592 to 739 s each on 32 vCPUs (AMD EPYC).", "LDA relaxation in VASP (36 atoms): 411 s on 32 vCPUs (AMD EPYC).", "LDA forces on displaced atoms in VASP (36 atoms): 1,213 s on 32 vCPUs (Intel Xeon).", "LDA permittivity and Born charges by perturbation theory in VASP (36 atoms): 1,079 s on 32 vCPUs (AMD EPYC).", "LDA relaxation under constant forces in VASP (36 atoms): 353 s on 32 vCPUs (Intel Xeon).", "LDA levels on a fine mesh in VASP (36 atoms): 477 s on 32 vCPUs (AMD EPYC).", "HSE06 single point in VASP, 3 runs (24 to 36 atoms): 485 to 895 s each on 32 vCPUs (AMD EPYC, Intel Xeon).", "dielectric-dependent hybrid single point in VASP (36 atoms): 716 s on 32 vCPUs (AMD EPYC).", "PBEsol relaxation in VASP, 4 runs (24 atoms): 154 to 585 s each on 16 vCPUs (AMD EPYC, Intel Xeon).", "PBEsol forces on displaced atoms in VASP, 2 runs (24 atoms): 558 to 758 s each on 16 vCPUs (AMD EPYC).", "r²SCAN+rVV10 relaxation in VASP, 3 runs (24 atoms): 640 to 1,258 s each on 16 vCPUs (AMD EPYC, Intel Xeon).", "PBEsol permittivity and Born charges by perturbation theory in VASP, 2 runs (24 atoms): 895 to 1,533 s each on 16 vCPUs (AMD EPYC).", "r²SCAN+rVV10 forces on displaced atoms in VASP, 3 runs (24 atoms): 772 to 898 s each on 16 vCPUs (AMD EPYC, Intel Xeon).", "LDA relaxation in VASP, 2 runs (24 atoms): 190 to 320 s each on 16 vCPUs (AMD EPYC, Intel Xeon).", "LDA forces on displaced atoms in VASP, 2 runs (24 atoms): 302 to 532 s each on 16 vCPUs (AMD EPYC).", "PBEsol levels on a fine mesh in VASP, 2 runs (24 atoms): 229 to 258 s each on 16 vCPUs (AMD EPYC, Intel Xeon)."]}